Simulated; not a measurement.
{"formula": "Rb4KCu3F12", "space_group": "I4/mmm", "property": "Bader charges", "method": {"name": "r²SCAN, with Bader's analysis of the density", "program": "our DFT code", "known_error": "In our tests on over 100 crystals, our DFT code's and VASP's mean charges of an element differed by 0.01 e in the median, and by about 0.3 e at most, in perchlorates, where our DFT code's match a calculation with all the electrons."}, "notes": ["Sites are numbered by element in the order of the structure's list, and are given only where an element's atoms differ by 0.05 e or more.", "A Bader charge is not an oxidation state: in a salt it's usually smaller, and in an alloy it also counts how the atoms share the space.", "Our own script averages the atoms' charges, and gives any maximum of the density on a bond between two like atoms of a non-metal or metalloid to those atoms.", "The remaining notes are on the crystal's structure and ground state.", "r²SCAN can choose the wrong magnetic order, or give one to a crystal that really has none."], "caution": "The crystal's structure or ground state is in some doubt; see the notes after the results.", "structure": {"cell": {"a": 8.517, "c": 8.387}, "sites": [["Rb", "8f", 0.25, 0.25, 0.25], ["K", "2a", 0, 0, 0], ["Cu", "2b", 0, 0, 0.5], ["Cu", "4c", 0, 0.5, 0], ["F", "4d", 0, 0.5, 0.25], ["F", "4e", 0, 0, 0.2812], ["F", "8i", 0.2864, 0, 0], ["F", "8j", 0.267, 0.5, 0]], "relaxed_in": "r²SCAN", "starting_structure": "a calculated one from the Alexandria database"}, "values": {"mean_charges_e": {"Rb": 0.91, "K": 0.88, "Cu": 1.52, "F": -0.76}, "charges_of_unlike_sites_e": {"Cu1": 1.65, "Cu2": 1.45}, "mean_basin_volumes_Å3": {"Rb": 23.7, "K": 15.8, "Cu": 8.5, "F": 14.0}}, "ground_state": {"method": "r²SCAN", "program": "our DFT code", "energy_above_hull_meV_per_atom": 6, "magnetic_order": "antiferromagnetic"}, "notes_on_the_results": {"notes": ["The remaining notes are on the crystal's structure and ground state.", "The crystal's relaxation began in space group Im-3m with 20 atoms in the primitive cell, and didn't keep that symmetry.", "Against the structure on which the magnetic orders were first compared, the lowest one's relaxation shifts atoms by up to 0.14 Å.", "Without a U, the gap in r²SCAN of a compound with moments on an open d shell can be several times too narrow."]}, "run_times": {"this_property": ["Our DFT code, r²SCAN single point with Bader charges (40 atoms, 256 k-points, spin-polarised): 2.0 min on 16 vCPUs (Intel Xeon)."]}}